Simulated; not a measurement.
{"formula": "Y3Cu3Sb4", "space_group": "I-43d", "property": "point defect", "of": {"defect": "interstitial Y"}, "method": {"name": "HSE06 supercell at one k-point, with the atoms held where r²SCAN left them after a search in PBEsol, and corrected for its size", "program": "VASP 6.6.1, with our DFT code for the band gap and the permittivities, and pydefect 0.10.1 for the correction"}, "notes": ["Charges from +3 to −1 were calculated, in a supercell of 60 atoms whose images lie 9.6 Å apart. There, at one mean-value k-point, away from Γ, VASP relaxed 16 defect structures with PBEsol, and then, with r²SCAN, the best at each charge that the defect held. A relaxation stops, often at its first step in the second functional, once it is predicted to gain under 4 meV more in the first or 8 meV in the second, and that gain is counted. One that runs out of steps may have up to 50 meV left. The size correction (after Kumagai and Oba) uses a static permittivity of 28, from our DFT code's perturbation theory with r²SCAN. That functional gives this crystal a direct gap of only 0.48 eV, so the permittivity is a rough one, from a coarse k-mesh that avoids the points of high symmetry.", "Each charge's spin was chosen at a k-point that splits degenerate levels, and in PBEsol unless another came close there, so a higher one may be the true one. Only its likeliest places were calculated, so a lower one may have been missed. Only the nearest neighbours are listed, so longer bonds may be left out."], "caution": "Some of these results are doubtful; see the notes after them.", "structure": {"cell": {"a": 9.569}, "sites": [["Y", "12a", 0.375, 0, 0.25], ["Cu", "12b", 0.875, 0, 0.25], ["Sb", "16c", 0.0782, 0.0782, 0.0782]], "relaxed_in": "r²SCAN", "starting_structure": "a calculated one from the Materials Project"}, "values": {"host_band_gap_eV": 0.63}, "ground_state": {"method": "r²SCAN", "program": "our DFT code", "energy_above_hull_meV_per_atom": 8, "magnetic_order": "none"}, "notes_on_the_results": {"notes": ["VASP then ran HSE06 on five of the defect's structures and on the perfect cell, with the atoms held. Those are the states that were stable in r²SCAN or might become so, and the hybrid hasn't tested any other charge. The valence-band top is the perfect cell's highest level, moved by r²SCAN's step from its k-point to the true top, and the gap of 0.6 eV is HSE06's by our DFT code. These values leave out spin–orbit coupling, which narrows the ground state's gap by 0.09 eV.", "The study in r²SCAN has these doubts. A separate search, for the crystal's doping limits, found this defect lower, with a formation energy at the valence-band top of 4.52 eV at a charge of +4. So which charges are stable isn't settled, nor is any level or energy that this undercuts. Whether a charge more negative than +1 is stable isn't known, since that turns on an energy that this method can't give. The hybrid ran only on its structures, so a level beside a charge of +4 isn't settled here either.", "As the Fermi level rises through the gap, the defect's charge seems to go from +3 to +2, then +1, then 0. (+3/+2) lies 0.42 eV above the valence-band top and 0.21 eV below the conduction-band bottom. (+2/+1) isn't settled: at a charge of +1, a further electron may well be held like the one before it, but this method can't show by how much. (+1/0) isn't settled: at a charge of +1, a further electron may well be held like the one before it, but this method can't show by how much. It isn't known whether the defect can turn negative.", "Counting from the valence-band top, the study from r²SCAN's energies, in the same gap, has (+3/+2) at 0.41 eV; (+2/+1) not settled; (+1/0) not settled. Not all of that study's levels are settled.", "At a charge of +3, with two unpaired electrons and 62% of the atoms' spin on three Y, it has 5 Sb at 2.79 to 3.35 Å, 5 Cu at 3.05 to 3.36 Å and 3 Y at 3.20 to 3.25 Å, and one Sb atom has moved 1.7 Å away from it. At a charge of +2, with three unpaired electrons and 31% of the atoms' spin on one Y, it has 5 Sb at 2.80 to 3.35 Å, 5 Cu at 3.05 to 3.35 Å and 3 Y at 3.21 Å, and one Sb atom has moved 1.7 Å away from it.", "These further numbers aren't settled. By HSE06's own states, at +3, +2, +1 and 0, (+2/+1) lies 0.10 eV inside the conduction band, and (+1/0) lies 0.25 eV inside the conduction band. The energy of so spread an electron depends on the cell. At its one k-point, the perfect crystal's lowest empty level lies 0.59 eV above the conduction-band bottom, and the electron gains up to 0.10 eV by exchange with itself.", "In r²SCAN another spin lay about as low at a charge of +2. The hybrid wasn't run with that spin, so such a charge may be more stable than it seems here.", "The remaining notes are on the crystal's structure and ground state.", "In r²SCAN, a gap as narrow as this crystal's is often half the real one, or less."], "on_the_method": {"known_error": "This sort of defect wasn't checked systematically, but donors' levels deeper than 0.1 eV were 0.3 eV from measured ones on average, and anion vacancies' 0.5 eV."}}, "run_times": {"this_property": ["Our DFT code, r²SCAN single point (20 atoms, 3×3×3 k-mesh): 8 s on 4 vCPUs (Intel Xeon 6975P-C).", "Our DFT code, HSE06 single point with band energies (20 atoms, 32 k-points, bands at 1 k-point): 2.5 min on 16 vCPUs (AMD EPYC).", "Our DFT code, r²SCAN single point with band energies (20 atoms, 4×4×4 k-mesh, bands at 4 k-points): 22 s on 4 vCPUs (AMD EPYC).", "Our DFT code, r²SCAN DFPT permittivity and Born charges with their ground state (20 atoms, 3×3×3 k-mesh): 4.9 min on 16 vCPUs (AMD EPYC).", "Our DFT code, r²SCAN DFPT Γ-point phonons with their ground state (20 atoms, 3×3×3 k-mesh): 21 min on 16 vCPUs (AMD EPYC).", "pydefect, finite-size charge corrections, 23 runs: 2 to 4 s each on 4 vCPUs, summing to 58 s.", "Its runs, timed or not, include those on the perfect crystal, and the semilocal search for the defect's structures."]}}